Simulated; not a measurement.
{"formula": "GaSiAsS", "space_group": "P3m1", "property": "refractive index and optical absorption", "method": {"name": "r²SCAN+rVV10 by independent particles, moved to HSE06's gap, without excitons, local fields, phonons or spin–orbit coupling", "program": "dft", "known_error": "In our tests on 54 crystals with direct gaps over 1.2 eV, it missed the refractive index measured below the gap by 3% on average, while Abbe numbers were about a quarter too high, and absorption near the edge was often only half the measured."}, "notes": ["Local fields would lower the index and the absorption most for light polarised perpendicular to its layers. In our tests on four layered semiconductors, that index less the one within the layers was 0.2 to 0.6 too high, so a large birefringence may be half the real one, and a small one many times too small or of the wrong sign.", "The onsets share the error of HSE06's gap. In our tests on 150 semiconductors to which it gave 1 to 4 eV, HSE06 missed the measured gap by 0.3 eV on average, and was up to about 1 eV too narrow in ionic ones.", "The remaining notes are on the crystal's structure and ground state.", "The gap in r²SCAN+rVV10 is typically 20 to 30% too narrow, by our tests."], "values": {"refractive_index_at_long_wavelengths": 2.81, "electronic_permittivity": 7.89, "refractive_index_at_589_nm": 3.08, "refractive_index_at_589_nm_by_polarisation": {"across c": 3.12, "along c": 3.0}, "birefringence_at_long_wavelengths": 0.19, "birefringence_at_589_nm": 0.127, "abbe_number": null, "onset_of_direct_absorption_at_1_per_μm_eV": 2.44, "onset_above_band_gap_eV": 0.66, "onset_of_direct_absorption_at_10_per_μm_eV": 3.06, "direct_absorption_at_589_nm_per_μm": 0, "efficiency_of_an_ideal_solar_cell_0.5_μm_thick_by_direct_absorption_percent": 10.8}, "structure": {"cell": {"a": 3.645, "c": 7.796}, "sites": [["Ga", "1a", 0, 0, 0], ["Si", "1a", 0, 0, 0.306], ["As", "1b", "1/3", "2/3", 0.4453], ["S", "1c", "2/3", "1/3", 0.8679]], "relaxed_in": "r²SCAN+rVV10", "starting_structure": "a calculated one from the Alexandria database"}, "ground_state": {"method": "r²SCAN+rVV10", "program": "dft", "energy_above_hull_meV_per_atom": 82, "magnetic_order": "none"}, "notes_on_the_results": {"notes": ["Every transition is moved up by 0.41 eV, which makes the least direct gap 2.13 eV, as in HSE06. The band gap in HSE06 is 1.78 eV, and without phonons nothing is absorbed between the two.", "The transition across r²SCAN+rVV10's least direct gap, at A, is allowed: its Kane energy 2|p|²/m is 2.12 eV, as a mean over polarisations (0.00 across c and 6.4 along c).", "Direct absorption that is under 1 per μm, but can still matter in a thick piece, begins at the least direct gap of 2.13 eV.", "Some polarisation reaches 1 per μm at 2.17 eV, and at 2.84 eV all of them do, a spread of 0.67 eV. By axis, it is first reached at 2.84 eV across c and 2.17 eV along c.", "Up to 9 eV, the mean ε₂, smoothed by 0.1 eV, has a peak of 16 at 4.7 eV.", "The mean index rises by 0.2311 from 656 to 486 nm, for an Abbe number of 9.0, which doesn't count, since the crystal absorbs at or near those wavelengths.", "Sunlight (AM1.5G) offers 20.1 mA/cm² above the band gap of 1.78 eV, of which a film 500 nm thick on a mirror, with no reflection at its front, absorbs 8.0 by direct transitions. With only the radiative loss of a perfect absorber with that gap, a film's efficiency would be 10.8%. With so indirect a gap a real film also absorbs with a phonon's help, as silicon does, and could be far more efficient."]}, "run_times": {"this_property": ["HSE06 single point with band energies (4 atoms, 243 k-points, bands at 4 k-points): 19 s on 16 vCPUs (AMD EPYC).", "r²SCAN+rVV10 single point with independent-particle optics (4 atoms, 243 k-points, 37 bands, k·p interpolation between the k-points): 17 s on 4 vCPUs (AMD EPYC).", "r²SCAN+rVV10 single point with independent-particle optics (4 atoms, 243 k-points, 1 k-point for the optics, 8 empty bands): 10 s on 4 vCPUs (AMD EPYC).", "Together these used 6.9 vCPU-minutes."]}}